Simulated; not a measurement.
{"formula": "K2InNpBr8", "space_group": "P2/m", "property": "magnetic ground state among collinear orders", "method": {"name": "r²SCAN+rVV10", "program": "dft", "known_error": "On compounds of Ce, Yb and the actinides in our tests, it told rightly whether a magnet has a net moment or is an antiferromagnet in 29 of 41, and gave moments to 30 of 43 that have no magnetic order."}, "notes": ["The moments are spins alone, and a site's is that within a sphere whose radius is about 0.4 of its atom's shortest bond.", "The values with spin–orbit coupling rest on a further run, with no atom moved and the spins started along c. All the others leave it out. A small change in an actinide's spin doesn't show that the coupling matters little.", "A partly filled 5f shell has several states in r²SCAN, and a calculation can end in one that is up to 0.1 eV per atom above the lowest, with another gap and another ranking of the magnetic orders.", "The moments on neptunium are the spins alone, without the orbital moment, which opposes the spin and is usually as large or larger. The real moments on neptunium, and their order, may be quite different, or they may vanish.", "r²SCAN puts the filled 5f levels of neptunium too high and the empty ones too low, so the real gap may be much wider than r²SCAN's, as it was by 1.5 to 2 eV in our tests of three dioxides.", "With spin–orbit coupling a gap in r²SCAN+rVV10 is usually too narrow, so it needn't be nearer the real one than the gap without."], "caution": "Some of these results are doubtful; see the notes after them.", "structure": {"cell": {"a": 6.947, "b": 8.605, "c": 7.136, "beta": 92.57}, "sites": [["K", "2i", 0, 0.2403, 0], ["In", "1g", 0.5, 0, 0.5], ["Np", "1h", 0.5, 0.5, 0.5], ["Br", "2m", 0.307, 0, 0.182], ["Br", "2n", 0.2793, 0.5, 0.1565], ["Br", "4o", 0.2671, 0.2361, 0.6271]], "relaxed_in": "r²SCAN+rVV10", "starting_structure": "a calculated one from the Alexandria database"}, "values": {"magnetic_order": "ferromagnetic", "kind_of_order_is_decided_in_this_method": false, "net_moment_μB_per_formula_unit": 4.0, "magnetisation_T": 0.11, "site_moments_μB": {"Np": 3.73}, "with_spin_orbit": {"sizes_of_spin_moments_μB": {"Np": 3.61}, "net_spin_moment_μB_per_formula_unit": 3.89}, "without_it_on_the_same_k_points": {"sizes_of_spin_moments_μB": {"Np": 3.73}, "net_spin_moment_μB_per_formula_unit": 4.0}, "list_of_orders": [{"order": "spins opposed in half of the Np–Np pairs at 6.95 Å, all at 7.14 Å and none at 8.60 Å", "energy_meV_per_magnetic_atom": -0.2}, {"order": "spins opposed in all of the Np–Np pairs at 6.95 Å, all at 7.14 Å and all at 8.60 Å", "energy_meV_per_magnetic_atom": -0.1}, {"order": "spins opposed in all of the Np–Np pairs at 6.95 Å, none at 7.14 Å and none at 8.60 Å", "energy_meV_per_magnetic_atom": 0.0}, {"order": "parallel spins", "energy_meV_per_magnetic_atom": 0}]}, "ground_state": {"method": "r²SCAN+rVV10", "program": "dft", "energy_above_hull_meV_per_atom": 93}, "notes_on_the_results": {"notes": ["By their coarse meshes of k-points, the list's energies can be several meV off.", "The lowest orders that were compared lie within 1 meV per magnetic atom of each other, so in this method the crystal would order only below about 10 K, if at all, unless other pairs of spins couple more strongly.", "The magnetic order is undecided, since the lowest states are too close to rank with confidence. One of them has opposed spins and no net moment, and the values are for another.", "This is the lowest state found from nine collinear starts. The list's distances and energies, per Np, are from rougher runs with fewer k-points, on the structure relaxed from parallel spins. With the full k-points, and relaxed only where that promised a gain, the best other state (spins opposed in all of the pairs at 6.95 Å, all at 7.14 Å and all at 8.60 Å) lies within 0.1 meV per Np of it. The gap depends on the order: in r²SCAN+rVV10 and on the same k-points, another state, with opposed spins and no net moment, has a gap that is 0.07 eV wider. The list leaves out further states, from +0.1 up.", "A run with spin–orbit coupling can settle in several states, so it was started both afresh and from the saved density of a run without the coupling. The start from the density gives the values with the coupling, since it ended 47 meV per Np atom below the fresh start, which had a gap of 0.79 eV. These starts can't rule out a still lower state. Each run that read the density was on the DFT code, and its time includes a repeat of the run that saved it."]}}